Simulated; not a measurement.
{"formula": "Rb2Na2CdP2", "space_group": "R-3m", "property": "band gap", "method": {"name": "HSE06, without phonons or spin–orbit coupling, but for the values that name the coupling", "program": "dft", "known_error": "In our tests on 150 semiconductors to which it gave 1 to 4 eV, HSE06 missed the measured gap by 0.3 eV on average, and was up to about 1 eV too narrow in ionic ones."}, "structure": {"cell": {"a": 5.254, "c": 28.908}, "sites": [["Rb", "6c", 0, 0, 0.2044], ["Na", "6c", 0, 0, 0.3913], ["Cd", "3a", 0, 0, 0], ["P", "6c", 0, 0, 0.0824]], "relaxed_in": "r²SCAN+rVV10", "starting_structure": "a calculated one, made by putting other elements into a structure from the Materials Project or the Crystallography Open Database and relaxing it with the learned potential PET-OMat"}, "values": {"band_gap_eV": 1.42, "gap_type": "direct", "valence_top_at": "Γ", "conduction_bottom_at": "Γ", "least_direct_gap_eV": 1.42, "band_gap_with_spin_orbit_eV": 1.4}, "ground_state": {"method": "r²SCAN+rVV10", "program": "dft", "energy_above_hull_meV_per_atom": 60, "band_gap_eV": 1.06, "magnetic_order": "none"}, "notes_on_the_results": {"notes": ["The gap with spin–orbit coupling is HSE06's, less the 0.02 eV that the coupling takes from the gap in r²SCAN on this structure."]}, "run_times": {"this_property": ["HSE06 single point with band energies (7 atoms, 64 k-points, bands at 3 k-points): 18 s on 16 vCPUs (Intel Xeon).", "r²SCAN single point, 2 runs (7 atoms): 4 s (49 k-points) and 6 s (196 k-points) on 4 vCPUs (AMD EPYC).", "r²SCAN single point with band energies, 2 runs (7 atoms, 49 k-points): 5 s (bands at 20 k-points) and 6 s (bands at 36 k-points) on 4 vCPUs (AMD EPYC).", "r²SCAN+SOC single point with band energies (7 atoms, 49 k-points, with a search for the band edges over many further k-points): 8 s on 16 vCPUs (Intel Xeon).", "Together these used 8.3 vCPU-minutes.", "Of these, the runs added for a study of the band edges with spin–orbit coupling (methods run: r²SCAN, r²SCAN+SOC) used 3.5 vCPU-minutes.", "A calculation may also rest on runs that weren't added for it."]}}